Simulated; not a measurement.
{"formula": "NaCd2ZnF8", "space_group": "Cmmm", "property": "refractive index and optical absorption", "method": {"name": "r²SCAN by independent particles, moved to HSE06's gap, without excitons, local fields, phonons or spin–orbit coupling", "program": "dft", "known_error": "Our tests don't cover a spectrum that fails its checks."}, "notes": ["Optical spectrum by independent particles, in the DFT code with r²SCAN, without excitons, local fields, phonons or spin–orbit coupling. Every transition is moved up by 0.81 eV, which makes the least direct gap 0.93 eV, as in HSE06. That is also its band gap.", "The remaining notes are on the crystal's structure and ground state.", "By the formula's charges, its anions' p bands have holes, which r²SCAN tends to spread too far. A real crystal would probably trap those, on single anions or between two, and so have a wider gap.", "r²SCAN can choose the wrong magnetic order, or give one to a crystal that really has none."], "caution": "Some of these results are doubtful; see the notes after them.", "values": {"refractive_index_at_589_nm": null, "onset_of_direct_absorption_at_1_per_μm_eV": null}, "structure": {"cell": {"a": 6.96, "b": 7.072, "c": 6.774}, "sites": [["Na", "2a", 0, 0, 0], ["Cd", "4l", 0, 0.5, 0.2533], ["Zn", "2d", 0, 0, 0.5], ["F", "4i", 0, 0.3082, 0], ["F", "4j", 0, 0.2925, 0.5], ["F", "8o", 0.1846, 0, 0.2916]], "relaxed_in": "r²SCAN", "starting_structure": "a calculated one from the Alexandria database"}, "ground_state": {"method": "r²SCAN", "program": "dft", "energy_above_hull_meV_per_atom": 46, "magnetic_order": "antiferromagnetic"}, "notes_on_the_results": {"notes": ["The unshifted direct gap is under 0.15 eV. The dipoles grow as one over that gap, and a shift doesn't shrink them, so the absorption near the edge can be far too high. So none of the figures in these notes is given as a value.", "The transition across r²SCAN's least direct gap is forbidden or nearly so: its Kane energy 2|p|²/m is under 0.01 eV. No transition at that point up to 3.0 eV higher has a mean Kane energy of 1 eV.", "Averaged over polarisations, absorption reaches 1 per μm (10⁴ cm⁻¹) at 0.93 eV, which is 0.01 eV above the band gap of 0.93 eV, and 10 per μm at 1.30 eV. At 589 nm (2.10 eV) it is 32 per μm.", "The polarisations' onsets lie close together: their spread, from where one reaches 1 per μm to where all do, is 0.01 eV.", "Up to 8 eV, the mean ε₂, smoothed by 0.1 eV, has peaks of 20 at 1.4 eV, 3.3 at 2.0 eV, 0.76 at 3.3 eV and 0.82 at 3.9 eV.", "With the ions held, the mean permittivity is 6.06 in the static limit, for a long-wave index of 2.46 and a birefringence of 1.782. At 589 nm the mean refractive index is 1.12 (1.21 along a, 1.61 along b and 1.34 along c), with a birefringence of 0.408. That photon's energy lies above the direct gap, so the index there is the real part of a complex one, and can change fast with the wavelength. The mean index doesn't rise from 656 nm to 486, where it is 1.25 and 0.70, so it has no Abbe number.", "Sunlight (AM1.5G) offers 51.9 mA/cm² above the band gap of 0.93 eV, of which a film 500 nm thick on a mirror, with no reflection at its front, absorbs 49.9. With only the radiative loss of a perfect absorber with that gap, the film's efficiency would be 29.3%.", "The shift exceeds the gap that it corrects, so the strength of the absorption near the edge is uncertain. In a magnet one shift for all transitions is crude, and those within an ion's own shell, which colour many such crystals, are missing.", "The order of its spins splits polarisations that the given structure makes alike, so the spread of the onsets is unsure, and the birefringence may owe something to that order."]}, "run_times": {"this_property": ["HSE06 single point with band energies, 2 runs (24 atoms, 24 k-points, spin-polarised): 2.0 min (bands at 9 k-points) and 3.6 min (bands at 11 k-points) on 16 vCPUs (Intel Xeon).", "r²SCAN single point with independent-particle optics (24 atoms, 288 k-points, 72-point k-mesh for the optics, 189 bands, k·p interpolation between the k-points, spin-polarised): 3.0 min on 16 vCPUs (AMD EPYC).", "r²SCAN single point with independent-particle optics (24 atoms, 288 k-points, 1 k-point for the optics, 28 empty bands, spin-polarised): 83 s on 16 vCPUs (Intel Xeon).", "Together these used 2.6 vCPU-hours."]}}